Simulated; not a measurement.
{"fragment": "Co(iPr-dad)2", "formula": "CoC16H32N4", "covered_by": "Si*, 22 in the cell, or 14.1 a nm²", "abbreviations": {"iPr-dad": "1,4-diisopropyl-1,4-diazabutadiene, C8H16N2"}, "face": "CoSi(100)", "about": "Part of a network of reactions for the thermal atomic layer deposition of CoSi on itself. The slab was cut from the crystal at rev-vdW-DF2's lattice (a = 4.419 Å), and is 7.5 Å thick, with its lowest 50% of atoms held and Co and Si outermost. In rev-vdW-DF2 it had the lowest surface energy, by only 1 to 3%, of 29 endings of 6 low-index faces that aren't polar, each in its smallest cell, at chemical potentials midway between those of the film's equilibria with its two neighbouring solids. In rev-vdW-DF2's tests of this slab with Cl, CO and an adatom, a finer k-mesh than the energies' moved an energy of adsorption by up to 0.008 eV (0.5%), a wider cell (where the site was the same) by 0.005 eV (0.3%), and more held layers by 0.01 eV (0.7%), where the percentages are of those energies' mean size. The clean slab has no moment in rev-vdW-DF2, but r²SCAN+rVV10 has a magnetic state that is 20 meV an atom lower, which isn't used.", "method": "Plane-wave PAW DFT in our DFT code. rev-vdW-DF2 made the structures and vibrations, from starts that learned potentials proposed, and r²SCAN+rVV10, optB88-vdW and RPBE are single points on those structures. optB88-vdW is close kin to rev-vdW-DF2, so their agreement shows little. RPBE has no dispersion, so it binds large fragments too weakly, to the slab and to each other. A star marks what is adsorbed. Energies are electronic, with no zero-point energy unless they say so. PET-MAD ran with D3 dispersion. The slab is Co64Si64, with its lowest 64 atoms held, in a cell of 1.56 nm² by 32.5 Å, with a dipole correction. Its k-mesh is 2×2 shifted for structures and 2×2 shifted for energies, which are extrapolated from a Gaussian smearing of 0.2 eV. Each energy had a search for lower electronic states. rev-vdW-DF2's also tested for a magnet, and the other methods have spin only where it found one. In a bond or a structure the slab's atoms are marked (s) and the layer's (l), and z is from the slab's highest atom under the layer alone. Atoms count as bonded within 1.22 times the sum of their covalent radii plus 0.1 Å, and hollows of different stacking aren't told apart. Wavenumbers are with the slab held still, so by the reduced mass the stretch of a bond to one of its atoms is too low, by up to about half where that atom is much the lighter. The layer is held still too, so the stretch of a heavy atom's bond to one of its light atoms can be several times too low. The layer serves as the surface. Its atoms stay near their places in the lowest arrangement found in which all touch the slab, and none of the slab's moves by over about 1.8 Å. Each energy is taken against that layer alone. Whatever the equation names is added to the whole layer. Whether such a layer would form, or last at a process's temperature, isn't tested here.", "the_layer_alone_in_rev-vdW-DF2": {"copies_by_their_bonds": {"Si to 1 Co and 1 Si": 10, "Si to 2 Co and 2 Si": 4, "Si to 2 Co and 3 Si": 2, "Si to 1 Co": 2, "Si to 2 Co and 1 Si": 2, "Si to 1 Si": 2}, "contacts_of_bonding_length_between_copies": {"Si–Si": 30}}, "known_errors": ["Against 9 binding energies of H, O and small molecules on Ru, Rh and Ir, derived from measurements, the mean absolute error was 0.33 eV (29% of the mean size) in rev-vdW-DF2, 0.49 (43%) in r²SCAN+rVV10, 0.33 (29%) in optB88-vdW and 0.29 (25%) in RPBE. In rev-vdW-DF2, all of them were too strong. RPBE's error is mostly that of NH₃ and two alkanes, which it binds too weakly or not at all. In rev-vdW-DF2, 7 differences between them of over 0.2 eV (0.61 on average) were 25% off, and 100% had the right sign. So rev-vdW-DF2 missed our pass mark (0.2 eV and 25%, with differences under 50% off and 85% right in sign). Trends between faces are barely tested. No measured case had a halogen, a precursor or a large ligand, or was on Mo or a compound.", "In all 26 whole reactions that were checked against tabulated enthalpies (of metal halides, carbonyls and RuO₄), all four methods put the way from the gaseous precursor to the film too far uphill, by a mean 1.6 to 1.9 eV a molecule (47% to 57% of the mean size). Their spread doesn't show this error, and how it's shared among the steps is unknown.", "That check is of clean faces. Among spectators only two values were checked, water's binding among O on Ru and CO's barrier to burning among O on Rh (with 0.44 of a layer, against the measured 0.5), and the mean absolute error was 0.18 eV (20% of the mean size) in rev-vdW-DF2, 0.33 (37%) in r²SCAN+rVV10, 0.18 (21%) in optB88-vdW and 0.27 (30%) in RPBE. These are too few for a pass.", "A lower arrangement may exist. A fragment that is no step's reactant has seldom had such a start.", "Of 161 random states and tops on covered faces, a search twice as long from another seed found one lower by over 0.1 eV for 29 (18%), by 1.12 eV at most, and only a higher one for 25. It found one for 1 of the 2 that had none.", "In 14 random cases with no spin in the narrower cells, VASP's r²SCAN+rVV10 gave the saddles' heights over their two ends within 0.008 eV of this program's on average (1.0% of their mean size), and 0.04 eV at worst."], "search": "The learned potential PET-MAD relaxed 112 starts, and then 96 changes to the lowest. The starts brought the free molecule down onto the layer, so a lower form may lie behind a barrier. Another learned potential relaxed the lowest again, with more starts. DFT relaxed 4 of the proposed structures.", "reaction": "Co(iPr-dad)2(g) → Co(iPr-dad)2*", "its_energy_eV": {"covered": {"rev-vdW-DF2": -1.79, "r²SCAN+rVV10": -1.53, "optB88-vdW": -2.04, "RPBE": 0.39, "range": "2.43 eV, 169% of their mean size (0.51 eV without RPBE)", "signs": "differ, but only by RPBE's"}, "clean": {"rev-vdW-DF2": -2.17, "r²SCAN+rVV10": -2.12, "optB88-vdW": -2.29, "RPBE": 0.75}}, "rise_from_the_clean_face_eV": {"rev-vdW-DF2": 0.37, "r²SCAN+rVV10": 0.59, "optB88-vdW": 0.25, "RPBE": -0.37, "range": "0.96 eV, 243% of their mean size (0.34 eV without RPBE)", "signs": "differ, but only by RPBE's"}, "in_rev-vdW-DF2": {"bonded": "C to 1 Si", "bonded_on_the_clean_face": "H to 1 Co; N to 1 Si; C to 1 Co", "bonds_to_the_slab_Å": {"C39–Si(l)": [2.03]}, "own_bonds_Å": {"C2–C6": 1.53, "C6–C8": 1.53, "Co1–N12": 1.86, "C6–N12": 1.48, "N12–C13": 1.34, "C13–C15": 1.39, "Co1–N17": 1.85, "C15–N17": 1.35, "N17–C18": 1.48, "C18–C20": 1.53, "C18–C24": 1.53, "C28–C32": 1.52, "C32–C34": 1.53, "Co1–N38": 1.83, "C32–N38": 1.47, "N38–C39": 1.43, "C39–C41": 1.46, "Co1–N43": 1.89, "C41–N43": 1.3, "N43–C44": 1.48, "C44–C46": 1.53, "C44–C50": 1.53}, "bader_charge_e": -0.36, "bader_charges_e": {"Co1": 0.96, "C2": 0.02, "C6": 0.34, "C8": 0.02, "N12": -1.05, "C13": 0.44, "C15": 0.43, "N17": -1.03, "C18": 0.35, "C20": 0.03, "C24": 0.03, "C28": 0.02, "C32": 0.34, "C34": 0.02, "N38": -0.96, "C39": -0.15, "C41": 0.54, "N43": -1.1, "C44": 0.34, "C46": 0.02, "C50": 0.01}, "work_function_eV": {"the_layer_alone": 4.49, "with_it": 3.66}, "moment_of_the_cell_μB": 0.15, "wavenumbers_cm-1": "34 40 45 57 63 70 72 79 88 88 99 101 109 128 137 149 161 177 182 210 219 224 230 243 248 251 255 262 268 278 283 301 313 317 328 377 388 400 408 444 449 455 476 507 517 528 551 576 597 602 629 675 689 721 802 805 823 830 853 859 891 897 902 903 906 920 922 925 926 945 949 999 1019 1023 1063 1074 1078 1098 1103 1104 1107 1117 1133 1136 1148 1152 1156 1169 1207 1243 1257 1270 1279 1293 1297 1309 1324 1329 1335 1339 1340 1345 1349 1356 1361 1364 1365 1377 1419 1422 1422 1424 1425 1429 1433 1435 1435 1438 1440 1445 1449 1451 1453 1456 1457 1465 1539 2807 2869 2908 2926 2928 2929 2933 2933 2936 2944 2947 2969 2974 2991 2991 2992 2996 2998 3003 3003 3004 3007 3010 3013 3015 3017 3021 3027 3027 3040 3080 3100", "structure_Å": "Co1 0.00 0.00 5.88; C2 -2.85 2.32 5.53; H3 -3.40 2.95 4.82; H4 -3.06 1.26 5.29; H5 -3.22 2.53 6.54; C6 -1.34 2.60 5.45; H7 -1.00 2.35 4.44; C8 -1.07 4.09 5.70; H9 -1.51 4.44 6.65; H10 -1.52 4.68 4.89; H11 0.01 4.31 5.72; N12 -0.62 1.69 6.36; C13 -0.67 1.93 7.68; H14 -1.05 2.86 8.10; C15 -0.24 0.84 8.44; H16 -0.08 0.87 9.52; N17 0.00 -0.26 7.71; C18 0.65 -1.41 8.38; H19 0.71 -2.20 7.62; C20 -0.20 -1.94 9.54; H21 0.24 -2.87 9.93; H22 -1.23 -2.14 9.23; H23 -0.23 -1.22 10.37; C24 2.07 -1.08 8.82; H25 2.08 -0.29 9.59; H26 2.56 -1.97 9.23; H27 2.67 -0.72 7.96; C28 1.90 2.53 4.55; H29 2.76 3.19 4.37; H30 1.11 2.79 3.83; H31 1.53 2.71 5.57; C32 2.33 1.08 4.39; H33 2.73 0.97 3.36; C34 3.48 0.76 5.36; H35 3.16 0.95 6.39; H36 4.35 1.39 5.14; H37 3.80 -0.29 5.28; N38 1.24 0.11 4.54; C39 1.48 -1.11 3.84; H40 2.55 -1.40 3.78; C41 0.63 -2.17 4.37; H42 0.64 -3.18 3.95; N43 -0.17 -1.80 5.33; C44 -1.21 -2.70 5.86; H45 -1.27 -2.48 6.94; C46 -2.56 -2.33 5.25; H47 -2.78 -1.26 5.42; H48 -3.37 -2.93 5.69; H49 -2.56 -2.51 4.16; C50 -0.90 -4.19 5.69; H51 0.09 -4.45 6.10; H52 -0.94 -4.51 4.64; H53 -1.66 -4.78 6.23; Si(l) 0.93 -0.93 1.90"}, "doubts": ["Some of these results are doubtful; see the notes after them."], "notes_on_the_results": {"doubts": ["Co(iPr-dad)2* moves an atom of the slab or the layer by 0.87 Å, so it doesn't simply lie on the face as that was cut.", "Co(iPr-dad)2* has a moment, but r²SCAN+rVV10 would make the whole slab a magnet. So that method ran without spin, and its energy includes rev-vdW-DF2's change with spin, of -0.00 eV.", "Co(iPr-dad)2* on the clean face has a moment, but r²SCAN+rVV10 would make the whole slab a magnet. So that method ran without spin, and its energy includes rev-vdW-DF2's change with spin, of -0.00 eV."]}, "run_times": ["a search for a fragment's layers with the learned potential PET-MAD (160 atoms): 7,965 s on 16 vCPUs (AMD EPYC).", "anneals by molecular dynamics, and relaxations with a learned potential, and not DFT (150 atoms): 121 s on one shared H100.", "relaxations with a learned potential, and not DFT, 2 runs (150 to 203 atoms): 2 to 73 s each on one shared H100.", "rev-vdW-DF2 relaxation of a slab in our DFT code, 9 runs (150 to 203 atoms): 144 to 1,809 s each on 16 vCPUs (AMD EPYC).", "rev-vdW-DF2 single point on a slab in our DFT code, with a search for lower electronic states, 5 runs (150 to 203 atoms): 59 to 1,365 s each on 16 vCPUs (AMD EPYC, Intel Xeon).", "a search for a fragment's poses with the learned potential PET-MAD (203 atoms): 4,332 s on 16 vCPUs (Intel Xeon).", "r²SCAN+rVV10 single point on a slab in our DFT code, with a search for lower electronic states, 2 runs (150 to 203 atoms): 667 to 962 s each on 16 vCPUs (Intel Xeon).", "optB88-vdW single point on a slab in our DFT code, with a search for lower electronic states, 2 runs (150 to 203 atoms): 68 to 4,491 s each on 16 vCPUs (AMD EPYC).", "RPBE single point on a slab in our DFT code, with a search for lower electronic states, 2 runs (150 to 203 atoms): 73 to 1,496 s each on 16 vCPUs (Intel Xeon).", "rev-vdW-DF2 force constants of an adsorbate by finite differences in our DFT code, 9 runs (203 atoms): 2,601 to 10,562 s each on 16 vCPUs (AMD EPYC, Intel Xeon)."]}